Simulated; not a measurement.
{"formula": "La4AuGe", "space_group": "Pnma", "property": "magnetic ground state among collinear orders", "method": {"name": "r²SCAN", "program": "dft", "known_error": "On metals with no moment on V to Ni or in an f shell in our tests, it told rightly whether a magnet has a net moment or is an antiferromagnet in 4 of 7, gave moments to 7 of 18 that have no magnetic order, and made weak magnets' moments several times too large. Its competing phases and elements may have used any of our builds. Put on one zero, their energies agreed within 0.13 meV per atom in nine of ten, but about one magnetic run in fifty ended in another state."}, "notes": ["The moments are spins alone, and a site's is that within a sphere whose radius is about 0.4 of its atom's shortest bond.", "A label such as La1 counts that element's sites, in the structure's order.", "The values with spin–orbit coupling rest on a further run, with no atom moved and the spins started along c. All the others leave it out.", "The polarisation is averaged over about 0.1 eV.", "r²SCAN can give a metal moments that are too large, or that the real one lacks, and can choose the wrong order."], "caution": "Some of these results are doubtful; see the notes after them.", "structure": {"cell": {"a": 8.243, "b": 4.612, "c": 19.173}, "sites": [["La", "4c", 0.014, 0.25, 0.2201], ["La", "4c", 0.0258, 0.25, 0.928], ["La", "4c", 0.1347, 0.25, 0.4325], ["La", "4c", 0.1472, 0.25, 0.6563], ["Au", "4c", 0.2526, 0.25, 0.053], ["Ge", "4c", 0.2802, 0.25, 0.8091]], "relaxed_in": "r²SCAN", "starting_structure": "a calculated one from the Alexandria database"}, "values": {"magnetic_order": "ferromagnetic", "kind_of_order_is_decided_in_this_method": true, "net_moment_μB_per_formula_unit": 1.14, "magnetisation_T": 0.073, "site_moments_μB": {"La1": 0.33, "La2": 0.08, "La4": 0.13, "Ge": -0.05}, "spin_polarisation_at_fermi_level_percent": 37, "with_spin_orbit": {"sizes_of_spin_moments_μB": {"La": {"from": 0.02, "to": 0.33}}, "net_spin_moment_μB_per_formula_unit": 1.15}, "without_it_on_the_same_k_points": {"sizes_of_spin_moments_μB": {"La": {"from": 0.02, "to": 0.32}}, "net_spin_moment_μB_per_formula_unit": 1.14}, "list_of_orders": [{"order": "parallel spins", "energy_meV_per_magnetic_atom": 0}, {"order": "spins opposed in none of the La1–La1 pairs at 4.28 Å, none at 4.61 Å and all of the La4–La4 pairs at 6.87 Å", "energy_meV_per_magnetic_atom": 10.6}, {"order": "another order (0.3 μB on only 1/4 of the La)", "energy_meV_per_magnetic_atom": 26}]}, "ground_state": {"method": "r²SCAN", "program": "dft", "energy_above_hull_meV_per_atom": 37}, "notes_on_the_results": {"notes": ["By their coarse meshes of k-points, the list's energies can be several meV off.", "This is the lowest state found from 12 collinear starts. The list's distances and energies, per magnetic atom, are from rougher runs with fewer k-points, on the structure relaxed from parallel spins. With the two compared states relaxed and with the full k-points, the best other state of short period lies 11.3 meV per magnetic atom higher. Most of the moment lies outside the spheres of the atoms that count as magnetic, so these energies aren't couplings between those atoms' spins. An order that turns over less often, as with two layers up and two down, or unevenly, as with one spin in four, lies closer to parallel spins, at +6.5 meV per magnetic atom with the full k-points, but isn't counted as the best other state. The list leaves out further states, from +22 up. The atoms that count as magnetic here are 1/4 of the La."]}}